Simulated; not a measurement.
{"formula": "Zr6MnAu2", "space_group": "P-62m", "property": "relaxed structure and formation energy", "method": {"name": "r²SCAN", "program": "our DFT code", "known_error": "On magnetic metals in our tests, it missed measured formation enthalpies by 0.08 eV per atom and volumes by 2% on average. Its competing phases and elements may have used any of our builds. Put on one zero, their energies agreed within 0.13 meV per atom in nine of ten, but about one magnetic run in fifty ended in another state."}, "notes": ["A learned potential took the relaxation's first steps, and DFT finished it. No distortion of lower symmetry was looked for, except any that an order of spins or orbitals brings, so the crystal may be unstable against one.", "The values with spin–orbit coupling rest on a further run, with no atom moved and the spins started along c. All the others leave it out. In our tests on six compounds, our DFT code and VASP differed by 0.01 eV per atom on average in the coupling's effect on the formation energy.", "The hull is built from a list of measured and predicted phases of these elements, in the same method. Most of those were relaxed by a learned potential and then loosely by DFT, which in a few left the potential's cell as it was.", "In our tests the cohesive energies of 22 transition metals missed by 0.4 eV per atom on average, and a compound carries its elements' errors in proportion.", "The states at the Fermi level are averaged over about 0.1 eV.", "A label such as Zr1 counts that element's sites, in the structure's order.", "The formation energy is relative to ω-Zr (lower in r²SCAN than its usual form), antiferromagnetic δ-Mn (lower in r²SCAN than its usual form) and fcc Au.", "Our list of phases has no other structure of this formula, so none was compared.", "r²SCAN can give a metal moments that are too large, or that the real one lacks, and can choose the wrong order."], "caution": "Some of these results are doubtful; see the notes after them.", "values": {"formation_energy_eV_per_atom": -0.262, "energy_above_hull_meV_per_atom": 92, "cohesive_energy_eV_per_atom": 5.17, "band_gap_eV": 0.0, "states_at_fermi_level_per_eV_per_atom": 0.95, "unenhanced_sommerfeld_coefficient_mJ_per_K2_per_mol_of_atoms": 2.25, "density_g_per_cm3": 8.97, "volume_Å3_per_atom": 20.5, "magnetic_order": "ferrimagnetic", "kind_of_order_is_decided_in_this_method": false, "net_moment_μB_per_formula_unit": 0.31, "formation_energy_with_spin_orbit_eV_per_atom": -0.288, "band_gap_with_spin_orbit_eV": 0.0, "states_at_fermi_level_with_spin_orbit_per_eV_per_atom": 0.96, "dimensions_of_bonding": 3, "is_polar": false, "nearest_neighbours_Å": {"Zr–Mn": 2.59, "Zr–Au": 2.96}, "neighbours": {"Zr1": "4 Au at 2.96 Å, 1 Mn at 3.13 Å and 8 Zr (4 at 3.24, 2 at 3.27 and 2 at 3.47 Å)", "Zr2": "2 Mn at 2.59 Å (84° apart), 2 Au at 3.01 Å and 10 Zr at 3.24 to 3.47 Å", "Mn": "9 Zr (6 at 2.59 and 3 at 3.13 Å)", "Au": "9 Zr (6 at 2.96 and 3 at 3.01 Å) and 2 Au at 3.47 Å"}, "shortest_distances_of_other_pairs_Å": {"Mn–Mn": 3.47}, "lowest_mixture_of_other_formulas": [{"formula": "Zr3Au", "space_group": "Pm-3n", "share_of_atoms": 0.667, "formation_energy_eV_per_atom": -0.375, "structure_is_from": "the Materials Project"}, {"formula": "Zr2Au", "space_group": "I4/mmm", "share_of_atoms": 0.167, "formation_energy_eV_per_atom": -0.452, "structure_is_from": "the Materials Project"}, {"formula": "ZrMn2", "space_group": "P6_3/mmc", "share_of_atoms": 0.167, "formation_energy_eV_per_atom": -0.171, "structure_is_from": "the Materials Project"}], "energy_above_that_mixture_meV_per_atom": 92}, "structure": {"cell": {"a": 7.83, "c": 3.475}, "sites": [["Zr", "3f", 0.4, 0, 0], ["Zr", "3g", 0.7543, 0, 0.5], ["Mn", "1a", 0, 0, 0], ["Au", "2d", "1/3", "2/3", 0.5]], "relaxed_in": "r²SCAN", "before_relaxation": {"source": "a calculated one from the Alexandria database", "space_group": "P-62m", "cell": {"a": 7.928, "c": 3.384}, "sites": [["Zr", "3f", 0.3945, 0, 0], ["Zr", "3g", 0.7554, 0, 0.5], ["Mn", "1a", 0, 0, 0], ["Au", "2d", "1/3", "2/3", 0.5]]}}, "notes_on_the_results": {"notes": ["The magnetic order is undecided, since the lowest states are too close to rank with confidence."]}, "run_times": {"relaxation_and_ground_state": ["The learned potential PET-OMat, first guess at the structure, which DFT may not use (9 atoms): 9 s on 4 vCPUs (AMD EPYC).", "Our DFT code, r²SCAN single point, 10 runs (9 atoms): from 12 s (275 k-points, light settings) to 61 s (672 k-points, spin-polarised) on 4 vCPUs (AMD EPYC), summing to 6.2 min.", "Our DFT code, r²SCAN single point, 13 runs (spin-polarised): from 19 s (18 atoms, 150 k-points, light settings) to 2.7 min (36 atoms, 168 k-points) on 16 vCPUs (AMD EPYC), summing to 16 min.", "Our DFT code, r²SCAN relaxation, 4 runs (spin-polarised): from 23 s (9 atoms, 275 k-points, 7 steps) to 8.2 min (36 atoms, 168 k-points, 11 steps) on 16 vCPUs (AMD EPYC), summing to 13 min.", "Our DFT code, r²SCAN single point, 4 runs (9 atoms, spin-polarised, light settings): from 57 s (300 k-points) to 87 s (432 k-points) on 4 vCPUs (AMD EPYC), summing to 4.5 min.", "Our DFT code, r²SCAN single point with band energies (9 atoms, 672 k-points, bands at 140 k-points, spin-polarised): 29 s on 16 vCPUs (AMD EPYC).", "Our DFT code, r²SCAN single point with density of states (9 atoms, 144 k-points, 1,152-point k-mesh for the density of states, spin-polarised): 16 s on 16 vCPUs (AMD EPYC).", "Our DFT code, r²SCAN+SOC single point with density of states (9 atoms, 144 k-points, 1,152-point k-mesh for the density of states): 44 s on 16 vCPUs (AMD EPYC).", "Together these used 9.0 vCPU-hours."]}}